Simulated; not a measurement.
{"step": "SiH3N(CH3)2* → N(CH3)2* + SiH3*", "covered_by": "CH2CHCH2*, 6 in the cell, or 3.8 a nm²", "face": "MnP-type RhSi(011)", "about": "Part of a network of reactions for the thermal atomic layer deposition of RhSi on itself. The slab was cut from the crystal at rev-vdW-DF2's lattice (a = 5.570, b = 3.107, c = 6.393 Å), and is 7.0 Å thick, with its lowest 50% of atoms held and Si outermost. In rev-vdW-DF2 it had the lowest surface energy of 38 endings of 9 low-index faces that aren't polar, each in its smallest cell, at chemical potentials midway between those of the film's equilibria with its two neighbouring solids. In rev-vdW-DF2's tests of this slab with Cl, CO and an adatom, a finer k-mesh than the energies' moved an energy of adsorption by up to 0.02 eV (1.2%), and more held layers by 0.05 eV (3.8%), where the percentages are of those energies' mean size. The film is taken to be this form of the crystal, though it may grow in another, or be amorphous.", "method": "Plane-wave PAW DFT in our DFT code. rev-vdW-DF2 made the structures and vibrations, from starts that learned potentials proposed, and r²SCAN+rVV10, optB88-vdW and RPBE are single points on those structures. optB88-vdW is close kin to rev-vdW-DF2, so their agreement shows little. RPBE has no dispersion, so it binds large fragments too weakly, to the slab and to each other. A star marks what is adsorbed. Energies are electronic, with no zero-point energy unless they say so. PET-MAD ran with D3 dispersion. The slab is Rh48Si48, with its lowest 48 atoms held, in a cell of 1.58 nm² by 25 Å, with a dipole correction. Its k-mesh is 2×2 shifted for structures and 2×2 shifted for energies, which are extrapolated from a Gaussian smearing of 0.2 eV. Each energy had a search for lower electronic states. rev-vdW-DF2's also tested for a magnet, and the other methods have spin only where it found one. In a bond or a structure the slab's atoms are marked (s) and the layer's (l), and z is from the slab's highest atom under the layer alone. Atoms count as bonded within 1.22 times the sum of their covalent radii plus 0.1 Å, and hollows of different stacking aren't told apart. Wavenumbers are with the slab held still, so by the reduced mass the stretch of a bond to one of its atoms is too low, by up to about half where that atom is much the lighter. The layer is held still too, so the stretch of a heavy atom's bond to one of its light atoms can be several times too low. The layer's copies are spectators, and whatever the equation names is added to them. Every structure has that same count, which stay whole on the slab but are arranged anew, and its energy is taken against the layer alone, as its own search arranged it, which needn't be the lowest way. What is added can squeeze the spectators into the rest of a small cell, which can cost more than on a wide face at this coverage. Only a metal atom that is added, bare or in a complex, may bond to spectators, and not if one of its ligands is their like. Any other bond to one counts as another species, and so as another step. Whether such a layer would form, or last at a process's temperature, isn't tested here. Each reactant and product is at its lowest found, in a cell of its own with the whole layer. But SiH3N(CH3)2* was sought by landing the free molecule, so a lower form may lie behind a barrier. A path may pass through such a form, and the values still count from the given one.", "the_layer_alone_in_rev-vdW-DF2": {"copies_by_their_bonds": {"C to 1 Rh (×2); C to 1 Si": 3, "C to 1 Si": 2, "C to 1 Rh; C to 1 Si (×2)": 1}}, "search": "The learned potential PET-MAD began 18 scans and 40 guesses with the bonds half made, tried tops in 96 further arrangements of the spectators, and refined the lowest. DFT tried 1 of its lowest paths, and a lower one may exist. Moves between sites, of the spectators too, are taken to be faster than the step.", "known_errors": ["Against 15 barriers of small molecules on Ru, Rh, Ir and NiAl, derived from measurements (three are those of functionals that match molecular beams, one of them RPBE), the mean absolute error was 0.41 eV (46% of the mean size) in rev-vdW-DF2, 0.50 (55%) in r²SCAN+rVV10, 0.35 (39%) in optB88-vdW and 0.16 (18%) in RPBE. On average rev-vdW-DF2 put the 7 from the gas 0.56 eV (77%) too low, the 5 splittings on the surface 0.29 eV (31%) too low and the 3 recombinations 0.28 eV (22%) too high. In rev-vdW-DF2, 29 differences between them of over 0.2 eV (0.87 on average) were 58% off, and 86% had the right sign. So rev-vdW-DF2 missed our pass mark (0.2 eV and 25%, with differences under 50% off and 85% right in sign). RPBE met it. Trends between faces are barely tested. No measured case had a halogen, a precursor or a large ligand, or was on Mo or a silicide.", "That check is of clean faces. Among spectators only two values were checked, water's binding among O on Ru and CO's barrier to burning among O on Rh (with 0.44 of a layer, against the measured 0.5), and the mean absolute error was 0.18 eV (20% of the mean size) in rev-vdW-DF2, 0.33 (37%) in r²SCAN+rVV10, 0.18 (21%) in optB88-vdW and 0.27 (30%) in RPBE. These are too few for a pass.", "A lower arrangement may exist. A fragment that is no step's reactant has seldom had such a start.", "Of 161 random states and tops on covered faces, a search twice as long from another seed found one lower by over 0.1 eV for 29 (18%), by 1.12 eV at most, and only a higher one for 25. It found one for 1 of the 2 that had none.", "In 14 random cases with no spin in the narrower cells, VASP's r²SCAN+rVV10 gave the saddles' heights over their two ends within 0.008 eV of this program's on average (1.0% of their mean size), and 0.04 eV at worst."], "outcome": "On the lowest proposed path DFT couldn't converge this step's saddle, so the barrier is only an estimate, which may be too high or too low. The top is no stationary point: DFT relaxed it with its reacting coordinates held where PET-MAD's path was highest, and with springs on any other bond within the adsorbate that was about to part. ", "top_above_the_reactants_eV": {"clean": {"rev-vdW-DF2": 0.69, "r²SCAN+rVV10": 0.78, "optB88-vdW": 0.63, "RPBE": 0.73}}, "top_above_the_free_molecule_eV": {"clean": {"rev-vdW-DF2": -1.07, "r²SCAN+rVV10": -1.2, "optB88-vdW": -1.07, "RPBE": 0.11}}, "in_rev-vdW-DF2": {"apart": {"SiH3N(CH3)2*": "N to 1 Si; Si to 1 Rh and 1 Si; H to 1 Rh"}, "at_the_top": {"bonds_to_the_slab_Å": {"N5–Si(s)": [1.91], "Si10–Rh(s)": [2.29], "Si10–Si(s)": [2.87], "H12–Rh(s)": [1.7]}, "own_bonds_Å": {"C1–N5": 1.48, "N5–C6": 1.48, "N5–Si10": 2.15, "Si10–H11": 1.49, "Si10–H12": 1.75, "Si10–H13": 1.49}, "bader_charge_e": -0.04, "bader_charges_e": {"C1": 0.29, "N5": -1.43, "C6": 0.3, "Si10": 2.25}, "work_function_eV": {"the_layer_alone": 4.11, "with_it": 3.92}, "to_the_nearest_spectators_Å": ["H7–H(l) 1.96", "H13–H(l) 1.99", "H8–H(l) 2.26"]}}, "notes": ["In RPBE the reactant lies above the free molecule at this structure, so barriers and rates from that state mean little there."], "doubts": ["The barrier to getting through the layer from the gas has no estimate here, and may be what limits this step.", "Some of these results are doubtful; see the notes after them."], "notes_on_the_results": {"doubts": ["In rev-vdW-DF2 1 of 4 starts of SiH3N(CH3)2* didn't stay as they were. The lowest of those became SiH2N(CH3)2* + H*, 0.15 eV below the given state, which may be short-lived.", "On PET-MAD 13 of 56 starts of SiH3N(CH3)2* broke up, so it may split where it reaches the slab, as most of those starts put it in a ready hole in the layer. Its state is only the lowest that stayed whole.", "In rev-vdW-DF2 1 of 5 starts of SiH3N(CH3)2* on the clean face didn't stay as they were. The lowest of those became SiH2N(CH3)2* + H*, 0.16 eV below the given state, which may be short-lived.", "On PET-MAD 15 of 112 starts of SiH3N(CH3)2* on the clean face broke up, so it may split as it lands. Its state is only the lowest that stayed whole."]}, "run_times": ["a search for a fragment's layers with the learned potential PET-MAD (208 atoms): 9,397 s on 16 vCPUs (AMD EPYC).", "anneals by molecular dynamics, and relaxations with a learned potential, and not DFT (144 atoms): 62 s on one shared H100.", "relaxations with a learned potential, and not DFT (144 atoms): 2 s on one shared H100.", "rev-vdW-DF2 relaxation of a slab in our DFT code, 5 runs (144 atoms): 214 to 325 s each on 16 vCPUs (AMD EPYC, Intel Xeon).", "rev-vdW-DF2 single point on a slab in our DFT code, with a search for lower electronic states, 3 runs (144 to 157 atoms): 33 to 600 s each on 16 vCPUs (AMD EPYC, Intel Xeon).", "a search for a fragment's poses with the learned potential PET-MAD (109 atoms): 950 s on 16 vCPUs (AMD EPYC).", "a search for a step's saddles with the learned potential PET-MAD, 2 runs (109 to 157 atoms): 2,561 to 3,225 s each on 16 vCPUs (AMD EPYC, Intel Xeon).", "a search for a fragment's poses among spectators with the learned potential PET-MAD (157 atoms): 1,865 s on 16 vCPUs (AMD EPYC).", "rev-vdW-DF2 search for a saddle and its ends in our DFT code, with the learned potential PET-MAD choosing the steps (157 atoms): 2,505 s on 16 vCPUs (Intel Xeon).", "r²SCAN+rVV10 single point on a slab in our DFT code, with a search for lower electronic states, 2 runs (144 to 157 atoms): 297 to 317 s each on 16 vCPUs (AMD EPYC, Intel Xeon).", "optB88-vdW single point on a slab in our DFT code, with a search for lower electronic states, 2 runs (144 to 157 atoms): 72 to 95 s each on 16 vCPUs (AMD EPYC).", "RPBE single point on a slab in our DFT code, with a search for lower electronic states, 2 runs (144 to 157 atoms): 48 to 49 s each on 16 vCPUs (AMD EPYC).", "rev-vdW-DF2 force constants of an adsorbate by finite differences in our DFT code, 3 runs (157 atoms): 838 to 1,307 s each on 16 vCPUs (AMD EPYC, Intel Xeon)."]}